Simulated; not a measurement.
{"material": "amorphous La₉₂Hf₈ oxynitride with 8% N", "nominal_atomic_percent": {"Hf": 3.22, "La": 37.09, "N": 4.78, "O": 54.91}, "how_its_cells_were_made": "The learned potential PET-MAD-S 1.6 cooled 6 melts of about 99 atoms (starting temperature 3800 to 4300 K) at 89 to 760 K/ps, with its pressure corrected to DFT's, to 45% of their starting temperature, and then to 300 K in a few ps. VASP, in r²SCAN+rVV10 without spin, then relaxed each glass's atoms and volume at 0 K. Springs kept the hot anions from pairing. So fast a quench leaves more disorder than a real glass has, and the composition may really crystallise or unmix.", "cell": "Number 4 of 6. One cell's values scatter about the glass's.", "atoms_in_the_cell": {"Hf": 4, "La": 37, "N": 5, "O": 56}, "structure": {"method": "A learned potential's quench, last relaxed in r²SCAN+rVV10 by our DFT code.", "cubic_cell_side_angstrom": 12.087, "positions_angstrom": {"Hf": [[5.68, 1.87, 4.25], [8.74, 2.17, 4.39], [1.28, 8.56, 11.7], [8.09, 8.19, 3.95]], "La": [[10.9, 5.61, 9.97], [3.65, 2.48, 9.93], [6.72, 6.94, 10.38], [5.86, 5.35, 4.0], [9.32, 2.15, 7.7], [1.33, 11.95, 10.08], [5.54, 3.74, 7.15], [1.14, 5.24, 0.87], [7.41, 3.45, 10.47], [7.3, 11.66, 6.29], [11.12, 7.61, 5.39], [3.75, 11.99, 0.88], [0.42, 8.77, 8.56], [4.06, 9.6, 9.84], [0.98, 3.72, 7.62], [0.1, 11.19, 0.99], [6.39, 0.17, 9.73], [0.84, 1.31, 3.72], [2.54, 4.47, 4.3], [7.13, 1.18, 1.31], [7.38, 9.63, 0.64], [10.53, 7.97, 1.36], [4.37, 7.51, 1.57], [8.73, 5.58, 6.88], [3.16, 5.96, 9.9], [9.68, 11.4, 10.65], [8.77, 9.06, 8.23], [10.87, 2.55, 0.68], [1.67, 9.76, 3.92], [2.37, 7.18, 6.52], [11.21, 4.39, 4.04], [5.42, 10.28, 3.71], [4.66, 3.88, 0.87], [3.43, 11.42, 6.68], [5.72, 7.92, 6.59], [8.41, 5.17, 1.47], [9.64, 11.19, 3.53]], "N": [[4.61, 3.41, 4.93], [7.73, 9.22, 5.82], [11.88, 9.94, 10.45], [10.32, 2.03, 3.07], [0.78, 6.04, 5.19]], "O": [[2.19, 8.19, 9.89], [3.56, 9.54, 2.56], [3.35, 4.17, 8.25], [3.93, 6.25, 5.34], [2.15, 10.52, 8.47], [8.29, 7.56, 1.81], [10.15, 8.82, 3.66], [0.77, 8.95, 6.06], [5.58, 2.04, 8.77], [7.48, 0.58, 3.63], [6.1, 5.61, 1.47], [2.61, 7.09, 0.15], [8.56, 2.98, 0.49], [8.6, 5.57, 11.13], [7.04, 2.05, 5.94], [5.16, 0.09, 5.18], [10.74, 5.62, 2.0], [5.4, 8.46, 11.7], [3.89, 0.07, 10.5], [2.29, 10.36, 11.82], [5.7, 2.05, 11.68], [1.06, 6.0, 8.6], [0.84, 3.64, 2.56], [4.93, 1.72, 2.33], [3.43, 5.38, 2.32], [9.0, 6.42, 4.59], [6.56, 5.66, 6.15], [9.39, 0.6, 5.62], [2.24, 11.77, 4.72], [5.42, 10.68, 8.08], [1.66, 0.72, 1.54], [10.48, 7.49, 7.72], [2.8, 4.09, 11.59], [0.84, 3.02, 5.38], [5.4, 4.92, 10.61], [9.86, 10.51, 1.05], [11.95, 11.26, 3.31], [8.24, 9.04, 10.51], [9.52, 3.61, 5.58], [3.8, 9.35, 5.69], [5.72, 11.12, 1.5], [4.64, 7.5, 8.73], [7.69, 9.95, 3.0], [0.62, 8.9, 1.56], [11.77, 4.18, 11.46], [6.06, 7.79, 3.82], [1.71, 1.73, 8.77], [10.8, 3.93, 8.29], [7.82, 3.93, 8.18], [11.38, 0.7, 11.45], [11.93, 7.09, 11.59], [7.63, 11.73, 11.68], [8.43, 11.42, 8.35], [7.2, 3.28, 3.36], [8.6, 1.58, 9.8], [7.49, 7.23, 8.23]]}}, "density": {"method": "The volume that VASP's r²SCAN+rVV10 gave after the learned potential's quench.", "known_error": "It was 4% from the measured density (root mean square) in 45 oxide glasses and dense films.", "g_per_cm3": 6.41}, "thermal_conductivity": {"method": "Calculated by the harmonic theory of Allen and Feldman, in r²SCAN+rVV10 without spin, by our plane-wave PAW DFT code. That relaxed the cell's atoms again at its volume, to 0.003 eV/Å, and found its force constants by perturbation theory, at 500 eV and Γ. They were interpolated to 4×4×4 wavevectors, with the long-ranged forces of the Born charges. A mode's diffusivity sums its couplings to the others by the heat flux, and we gave that sum's delta function a Gaussian's standard deviation of 0.76 meV, which is four spacings of the lower half of the modes. The modes have Bose–Einstein statistics, and the structure is frozen at every temperature. Anharmonicity, the long free paths of sound waves, any electrons' heat and a film's interfaces are left out.", "known_error": "It usually reads low, and it failed its check on films. For about 55 bulk oxide glasses at room temperature, it gave a median 0.8 of the measured value, and 0.65 to 1.1 for eight in ten. About a quarter of those were measured as diffusivities, which we multiplied by our own heat capacities. For 19 oxide and nitride films the median was 0.8 too, but that range was 0.5 to 1.6, and it predicted the changes between one laboratory's films no better than assuming none. In–Zn and In–Ga–Zn oxides read 0.45 to 0.75, and no oxide of Hf or Zr could be checked. Other temperatures are nearly unchecked, and the cold values can be much lower still, as Si₃N₄'s was at 100 K.", "cautions": ["Some of these results are doubtful; see the notes after them."], "at_300_k_w_per_m_k": 0.722, "along_x_y_and_z_at_300_k_w_per_m_k": [0.711, 0.736, 0.719], "by_temperature_w_per_m_k": {"100 K": 0.435, "150 K": 0.561, "200 K": 0.639, "250 K": 0.689, "300 K": 0.722, "400 K": 0.76, "500 K": 0.779, "600 K": 0.79}, "notes_on_the_results": {"cautions": ["In this cell, some interpolated modes away from Γ are imaginary, and are left out."]}}, "dielectric_response": {"method": "Perturbation theory in r²SCAN+rVV10 by our DFT code, on a shifted 2×2×2 mesh, with the ions' part from the harmonic modes at Γ. One soft mode can dominate that part in a cell.", "known_error": "These weren't themselves checked against measurements. In 356 oxide cells both constants were a median 2% above those of a method in VASP, whose static constant erred by about 25% against measured oxides. That one was 1.6 to 1.8 times too high for five of nine films with much La or Zr, and only 0.4 to 0.6 of the four highest measured constants, those of Nb₂O₅, SrTa₂O₆, LaLuO₃ and a bismuth borate.", "electronic_dielectric_constant": 4.57, "static_dielectric_constant": 29.8, "mean_born_charges_e": {"Hf": 4.57, "La": 4.05, "N": -3.34, "O": -2.7}}, "notes_on_the_results": {"remarks": ["3 of the 6 melts showed Bragg peaks at first, and ended amorphous only when cooled again, faster."]}, "run_times": ["r²SCAN+rVV10 relaxation, perturbation theory with a field and Allen–Feldman sums in our DFT code (102 atoms): 956 s on 16 vCPUs (AMD EPYC)."]}